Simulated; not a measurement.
{"formula": "CaGa2Se2S2", "space_group": "Cccm", "property": "orbital make-up of the electronic states", "method": {"name": "r²SCAN, with Löwdin's projections of the states", "program": "our DFT code", "known_error": "In our tests on 61 crystals, our DFT code and VASP agreed within 0.05 eV on a centre and 1 point on a share nine times in ten, but another choice of orbitals often changes a share by 10 to 60% of itself, and typically moves a centre by 0.1 eV, or by 0.3 for an early metal's d and 0.7 for a metal's p."}, "notes": ["Our DFT code projects the states on free atoms' orbitals, made orthogonal by Löwdin's method, and our own script averages over energy, so counts and shares are approximate.", "A shell's centre is the mean energy of the middle 80% of its filled states, over all its element's atoms, and its marks are the means around their 10% and 90% points. Its count includes its share of the bonds, so a formally empty shell has one too.", "Energies are from the valence-band top, and states are counted down to −17 eV. A shell may have gaps between its marks, so its centre is a mean and needn't be a level. Weight in a distant band can pull a mark far out, and the centre too.", "The shares of the highest filled and the lowest empty state are means over any states that are degenerate with them. Those within 0.3 eV can differ, since a flatter band nearby can outweigh that state.", "The rest of the states lies in shells that aren't named, such as most elements' outer s, or in no orbital, as between the atoms. Most metals' empty p shells aren't projected on, so their neighbours' counts and shares take in part of that weight.", "The empty d shell of Ca is projected on for the shares, and not for the counts.", "The d shell of Ca is wide enough to take in part of the neighbours' states, so its weight in the filled states can be too high.", "These states are calculated without spin–orbit coupling, which would split Se 4p.", "The remaining notes are on the crystal's structure and ground state.", "The gap in r²SCAN is typically 20 to 30% too narrow, by our tests."], "values": {"filled_shells": {"Ga 4s": {"electrons_per_atom": 1.0, "centre_eV": -6.95, "lower_mark_eV": -13.3, "upper_mark_eV": -3.8}, "Ga 4p": {"electrons_per_atom": 1.7, "centre_eV": null, "lower_mark_eV": null, "upper_mark_eV": -1.5}, "Se 4p": {"electrons_per_atom": 4.7, "centre_eV": -1.97, "lower_mark_eV": -4.9, "upper_mark_eV": -0.6}, "S 3p": {"electrons_per_atom": 4.8, "centre_eV": -2.17, "lower_mark_eV": -5.0, "upper_mark_eV": -0.7}}, "shares_within_0.3_eV_of_the_valence_band_top_percent": {"Se 4p": 52, "S 3p": 42, "Ga 4p": 2, "Ca 3d": 2, "the rest": 2}, "shares_within_0.3_eV_of_the_conduction_band_bottom_percent": {"Ga 4s": 44, "Se 4p": 15, "Ca 3d": 14, "S 3p": 14, "Ga 4p": 5, "the rest": 9}, "shares_of_the_highest_filled_state_percent": {"Se 4p": 54, "S 3p": 42, "Ga 4p": 2, "Ca 3d": 1, "the rest": 2}, "shares_of_the_lowest_empty_state_percent": {"Ga 4s": 48, "Ca 3d": 17, "S 3p": 15, "Se 4p": 13, "Ga 4p": 1, "the rest": 6}}, "structure": {"cell": {"a": 6.151, "b": 10.513, "c": 10.366}, "sites": [["Ca", "4a", 0, 0, 0.25], ["Ga", "8l", 0.0088, 0.2627, 0], ["Se", "8l", 0.2326, 0.9226, 0], ["S", "8k", 0.25, 0.25, 0.168]], "relaxed_in": "r²SCAN", "starting_structure": "a calculated one, made by putting other elements into a structure from the Materials Project or the Crystallography Open Database and relaxing it with the learned potential PET-OMat"}, "ground_state": {"method": "r²SCAN", "program": "our DFT code", "energy_above_hull_meV_per_atom": 27, "magnetic_order": "none"}, "notes_on_the_results": {"notes": ["Part of Ga 4p lies far down, among the s bands, which pull its lower mark down to −12.6 eV, and can pull its centre too, which comes out at −5.95 eV, so neither is given as a value."]}, "run_times": {"this_property": ["Our DFT code, r²SCAN single point with density of states, 2 runs (14 atoms, 75 k-points, 726-point k-mesh for the density of states): 23 to 31 s each on 16 vCPUs (AMD EPYC).", "Of these, the runs added for the analysis of the shells (methods run: r²SCAN) used 6.1 vCPU-minutes.", "Of these, the runs added for the analysis of the band edges (methods run: r²SCAN) used 8.3 vCPU-minutes.", "A calculation may also rest on runs that weren't added for it."]}}